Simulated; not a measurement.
{"formula": "NaUCl6", "space_group": "C2/m", "property": "electric field gradients and quadrupole couplings", "method": {"name": "r²SCAN+rVV10", "program": "dft", "known_error": "In our tests on 74 crystals, none a known magnet or with a U, 83 quadrupole couplings lay typically 10% from the measured ones, but small ones can be far off, and in four salts with nearly degenerate d orbitals Fe's Mössbauer splittings were mostly 1.6 to 3 times too large."}, "notes": ["The gradients are for atoms at rest. Vzz is the tensor's principal value of largest size. A coupling is the size of eQVzz/h, for the isotope's tabulated quadrupole moment Q (Stone, IAEA, INDC(NDS)-0833, 2021). A site's number counts its element's sites in the structure's order.", "Spin–orbit coupling is left out, which can move the gradients at and beside U. In our tests it moved some heavy elements' by next to nothing, and Bi's in Bi₂Se₃ by over half.", "The gradients are those of the magnetic state, whose order, uneven filling of the orbitals or slight distortion can give a site a gradient or an asymmetry that the structure's symmetry forbids. Where it makes a site's atoms differ, the largest is given. An NQR line leaves out the hyperfine field of that order, which would split it.", "The remaining notes are on the crystal's structure and ground state.", "A partly filled 5f shell has several states in r²SCAN, and a calculation can end in one that is up to 0.1 eV per atom above the lowest, with another gap and another ranking of the magnetic orders. In our tests against measurement, r²SCAN bound uranium's fluorides and chlorides too strongly, by 0.06 to 0.24 eV per atom, and most at its highest valences.", "The ground state's moments on uranium are the spins alone, without the orbital moments that spin–orbit coupling brings. The real moments on uranium, and their order, may be quite different, or they may vanish.", "r²SCAN puts the filled 5f levels of uranium too high and the empty ones too low, so the real gap may be much wider than r²SCAN's, as it was by 1.5 to 2 eV in our tests of three dioxides.", "With spin–orbit coupling a gap in r²SCAN+rVV10 is usually too narrow, so it needn't be nearer the real one than the gap without.", "r²SCAN+rVV10 can choose the wrong magnetic order, or give one to a crystal that really has none."], "caution": "The crystal's structure or ground state is in some doubt; see the notes after the results.", "values": {"sites": {"Na": {"Vzz_1e21_V_per_m2": -0.35, "asymmetry": 0.45, "isotope": "23Na", "quadrupole_coupling_size_MHz": 0.872, "highest_NQR_line_MHz": 0.45}, "U": {"Vzz_1e21_V_per_m2": null}, "Cl1": {"Vzz_1e21_V_per_m2": 6.35, "asymmetry": 0.05, "Vzz_axis": "along its bonds to Na and U", "isotope": "35Cl", "quadrupole_coupling_size_MHz": 12.5, "highest_NQR_line_MHz": 6.27}, "Cl2": {"Vzz_1e21_V_per_m2": 4.81, "asymmetry": 0.54, "Vzz_axis": "towards a neighbouring U", "isotope": "35Cl", "quadrupole_coupling_size_MHz": 9.5, "highest_NQR_line_MHz": 4.98}}}, "structure": {"cell": {"a": 6.677, "b": 10.867, "c": 6.531, "beta": 106.51}, "sites": [["Na", "2a", 0, 0, 0], ["U", "2d", 0, 0.5, 0.5], ["Cl", "4i", 0.2483, 0, 0.7237], ["Cl", "8j", 0.2174, 0.3371, 0.7407]], "relaxed_in": "r²SCAN+rVV10", "starting_structure": "a calculated one from the Open Quantum Materials Database"}, "ground_state": {"method": "r²SCAN+rVV10", "program": "dft", "energy_above_hull_meV_per_atom": 0, "magnetic_order": "ferromagnetic", "kind_of_order_is_decided_in_this_method": false}, "notes_on_the_results": {"notes": ["In 10²¹ V/m², Vzz comes out as +4.77 (asymmetry 0.56) at U. That isn't given as a value, since the f shell may be partly filled, and this calculation can't be relied on for which of its orbitals are filled.", "By Löwdin's projections, Cl1's p orbital along the axis of Vzz holds 1.69 electrons, and the two across it 1.81 each on average; Cl2's p orbital along the axis of Vzz holds 1.69 electrons, and the two across it 1.81 each on average. These counts move charge from anions to cations, so they compare only between sites with like neighbours, and to about 0.03 electron. In our tests an imbalance of under 0.2 electron followed the gradient poorly.", "The remaining notes are on the crystal's structure and ground state.", "The magnetic order is undecided, since the lowest states are too close to rank with confidence.", "The gap depends on the order: in r²SCAN+rVV10 and on the same k-points, another state, with opposed spins and no net moment, has a gap that is 0.10 eV wider."]}, "run_times": {"this_property": ["r²SCAN+rVV10 single point with electric field gradients (8 atoms, 192 k-points, spin-polarised): 25 s on 16 vCPUs (Intel Xeon).", "r²SCAN+rVV10 single point (8 atoms, 192 k-points, spin-polarised): 30 s on 16 vCPUs (Intel Xeon).", "Together these used 15 vCPU-minutes."]}}